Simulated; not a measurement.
{"conductor": "Al3Ir (space group P6_3/mmc)", "space_group": "P6_3/mmc (194)", "shape": "a free-standing wire along [10-10]", "atoms_in_the_bare_cut's_repeat": "Al6Ir2", "nominal_diameter_nm_at_r²SCAN's_lattice": 0.46, "series": ["The wires of Al3Ir (space group P6_3/mmc) along [10-10]"], "about": "The ballistic conductance counts the channels that are open along the current, with the atoms at rest. It's the most that this perfect periodic structure could pass, with ideal contacts, and isn't a resistivity: a real line conducts far less once it's longer than a mean free path, and roughness can scatter its surface's states most.", "method": "Plane-wave PAW DFT in VASP, in r²SCAN, PBEsol, RPBE and PBEsol+SOC, at 450 eV, with the datasets Al and Ir, about 11 Å of vacuum and no dipole correction. The structure is r²SCAN's, and in PBEsol and RPBE it's scaled evenly to that method's own bulk volume, without being relaxed again. PBEsol+SOC adds spin–orbit coupling to PBEsol's converged potential from a run with no spin, without further self-consistency. The self-consistent run, which gives the work function, has a Gaussian smearing of 0.06 eV, and k-points that span 60 Å or more. In its fixed potential we took the bands and their slopes at 44 k-points in r²SCAN, on a mesh that is 8 times as fine near the Fermi level. Our own script then continued each level linearly across its cell of that mesh, found the chemical potential at 300 K, and averaged the number of open channels over the electrons' energies. The bulk's values are calculated likewise, along the same direction. The nominal diameter and cross-section are those of a cylinder that holds the conductor's atoms at the bulk's mean volume for an atom. The excess energy is at 0 K, over as much of the bulk crystal as its atoms make. 1 fΩ m² is 10⁻¹⁵ Ω m², and one quantum is 77.5 µS.", "structure_found_by": "Of the round cuts of about this diameter through the crystal, we took the one that breaks the fewest bonds for its girth and keeps near the formula, by a count of bonds and not by DFT. It keeps r²SCAN's bulk lattice along its axis, in the shortest repeat. PBEsol relaxed all its atoms, both as cut and from a shaken start with no symmetry. The shaken one ended no lower, to within 5 meV, so r²SCAN then relaxed the other. Longer repeats and other packings weren't searched, so it needn't be the lowest form, and a real wire might reconstruct or break up. r²SCAN's relaxation has 0.1 eV of smearing, and k-points that span 80 Å or more. With those it also tried a start with parallel moments and one with mixed signs. The cell is 0.112 eV lower with moments, so it was relaxed again with them, and the other methods start from those. Each method's final run also started from larger moments, whose state is taken, with no further relaxation, if it's over 3 meV lower. r²SCAN was also searched again with its final run's settings, from parallel and mixed moments, and the lowest settled state is taken if it's over 3 meV lower, in that method alone and with no further relaxation. Another magnetic order may be lower still.", "tests": "Our sums gave free electrons' exact conductance within 1% in one, two and three dimensions, but they can miscount at a node or a small gap, usually upwards, unless the mesh there is very fine. Several metals' bulk conductances are within about 1% of those that a second code, our DFT code, gave by another method, and CoSi's and CuAl2's within 3%. A finer mesh moved most tested bulks' by at most about 1%. In six wires, of Cu, Ru, Mo, NiAl, CoSi and NbAs, a cutoff of 600 eV, 5 Å more vacuum or denser k-points in the self-consistent run moved r²SCAN's conductance by at most 1.3%, its excess energy by 0.2% and its work function by 0.09 eV (2%). Two other settings matter more. ", "lab_check": "The conductance hasn't been checked against measurements. The work functions missed our check, on 24 clean faces of ten elements, in films of 1.5 nm or more, against Derry, Kern and Worth's recommended values (as arXiv:1902.07811 quotes them). On average r²SCAN's were 0.28 eV (5.9%) off, PBEsol's 0.20 eV (4.2%) and RPBE's 0.41 eV (8.7%), mostly too low, where our mark was 5%. Their changes between faces were 38 to 43% off, against a mark of 35%, though about 89% had the right sign.", "doubts": ["Some of these results are doubtful; see the notes after them."], "results": {"r²SCAN": {"ballistic_conductance_along": {"[10-10]": {"in_quanta_of_2e2_over_h": 1.11, "per_area_of_the_cross_section_per_fOhm_m2": 0.523, "the_bulk's_per_fOhm_m2": 0.234, "over_the_bulk's": 2.23, "quanta_with_the_chemical_potential_shifted_by_eV": {"-0.2": 1.4, "-0.1": 1.03, "+0.1": 2.13, "+0.2": 2.95}, "percent_in_the_up_spin": 54, "conductivity_over_the_bulk's_if_all_states_had_one_lifetime": 3.2}}, "density_of_states_at_the_chemical_potential_per_eV_and_atom_of_the_conductor": 0.216, "the_bulk's_density_of_states": 0.224, "work_function_eV": 3.7, "excess_energy_eV_per_atom": 1.523, "excess_energy_per_nominal_surface_J_m2": 1.83, "moments_in_the_atoms'_spheres_muB": {"least": 0.05, "most": 0.12, "sum": 0.54}}, "PBEsol": {"lengths_scaled_by": 0.9998, "ballistic_conductance_along": {"[10-10]": {"in_quanta_of_2e2_over_h": 3.34, "per_area_of_the_cross_section_per_fOhm_m2": 1.57, "the_bulk's_per_fOhm_m2": 0.264, "over_the_bulk's": 5.92, "quanta_with_the_chemical_potential_shifted_by_eV": {"-0.2": 1.48, "-0.1": 2.52, "+0.1": 3.22, "+0.2": 3.47}, "percent_in_the_up_spin": 58, "conductivity_over_the_bulk's_if_all_states_had_one_lifetime": 5.55}}, "density_of_states_at_the_chemical_potential_per_eV_and_atom_of_the_conductor": 0.861, "the_bulk's_density_of_states": 0.249, "work_function_eV": 3.58, "excess_energy_eV_per_atom": 1.539, "excess_energy_per_nominal_surface_J_m2": 1.85, "moments_in_the_atoms'_spheres_muB": {"least": 0.03, "most": 0.06, "sum": 0.3}}, "RPBE": {"lengths_scaled_by": 1.0118, "ballistic_conductance_along": {"[10-10]": {"in_quanta_of_2e2_over_h": 2.79, "per_area_of_the_cross_section_per_fOhm_m2": 1.28, "the_bulk's_per_fOhm_m2": 0.255, "over_the_bulk's": 5.01, "quanta_with_the_chemical_potential_shifted_by_eV": {"-0.2": 1.63, "-0.1": 1.68, "+0.1": 3.02, "+0.2": 3.35}, "percent_in_the_up_spin": 62, "conductivity_over_the_bulk's_if_all_states_had_one_lifetime": 4.07}}, "density_of_states_at_the_chemical_potential_per_eV_and_atom_of_the_conductor": 0.936, "the_bulk's_density_of_states": 0.251, "work_function_eV": 3.58, "excess_energy_eV_per_atom": 1.275, "excess_energy_per_nominal_surface_J_m2": 1.5, "moments_in_the_atoms'_spheres_muB": {"least": 0.04, "most": 0.07, "sum": 0.38}}, "PBEsol+SOC": {"lengths_scaled_by": 0.9998, "ballistic_conductance_along": {"[10-10]": {"in_quanta_of_2e2_over_h": 2.85, "per_area_of_the_cross_section_per_fOhm_m2": 1.34, "the_bulk's_per_fOhm_m2": 0.261, "over_the_bulk's": 5.14, "quanta_with_the_chemical_potential_shifted_by_eV": {"-0.2": 2.0, "-0.1": 2.05, "+0.1": 3.82, "+0.2": 3.18}, "conductivity_over_the_bulk's_if_all_states_had_one_lifetime": 3.47}}, "density_of_states_at_the_chemical_potential_per_eV_and_atom_of_the_conductor": 0.961, "the_bulk's_density_of_states": 0.254}}, "agreement_on_the_conductance_per_area": {"[10-10]": {"range_across_methods_as_percent_of_their_mean": 89, "it_is": "above the bulk's in every method"}}, "inside_the_wire": {"about": "In r²SCAN. The shares of the conductance along [10-10] weigh each state by its projections on the atoms' spheres, which favour d orbitals.", "a_bond_joins_atoms_of_the_ideal_cut_within_A": 3.06, "percent_of_the_bulk's_bonds_lost": 48, "mean_change_in_a_bond's_length_percent": 4.3, "widest_distance_across_between_nuclei_A": 3.2, "percent_of_atoms_that_lost_a_bond": 100, "percent_of_the_conductance_on_those": 100}, "structure_in_r²SCAN": {"repeat_A": [[7.3947, 0.0, 0.0]], "currents'_directions": {"[10-10]": [1.0, 0.0, 0.0]}, "atoms_A": [["Al", -0.773, 1.983, 6.235], ["Ir", 4.776, 3.603, 6.235], ["Al", 2.929, 2.793, 7.636], ["Al", 2.929, 2.793, 4.835], ["Ir", 1.078, 3.597, 6.235], ["Al", 2.924, 5.217, 6.235], ["Al", 6.626, 4.407, 7.636], ["Al", 6.626, 4.407, 4.835]], "their_moments_muB": [0.05, 0.14, 0.05, 0.05, 0.14, 0.05, 0.05, 0.05]}, "notes_on_the_results": {"doubts": ["An atom moved by 1.1 Å from the ideal cut, so this has partly rebuilt itself, and may no longer have the named faces or the crystal's packing.", "It has moments in r²SCAN, unlike the bulk in these runs. r²SCAN tends to overestimate a metal's moments, so they may be too large or spurious.", "PBEsol's state has some spin, which PBEsol+SOC leaves out, so their difference needn't have the size, or even the sign, of spin–orbit coupling's own effect.", "In r²SCAN the conductance changes by over half within 0.1 eV of the chemical potential, so a small error in the levels would move it much."]}, "run_times": ["r²SCAN relaxation of a bulk crystal, in VASP, 2 runs (8 atoms): 83 to 162 s each on 16 vCPUs (AMD EPYC, Intel Xeon).", "r²SCAN bands of a bulk crystal, in VASP (8 atoms): 291 s on 32 vCPUs (AMD EPYC).", "PBEsol relaxation of a bulk crystal, in VASP, 2 runs (8 atoms): 23 to 60 s each on 16 vCPUs (AMD EPYC, Intel Xeon).", "PBEsol bands of a bulk crystal, in VASP (8 atoms): 120 s on 32 vCPUs (Intel Xeon).", "RPBE relaxation of a bulk crystal, in VASP, 2 runs (8 atoms): 17 to 88 s each on 16 vCPUs (AMD EPYC).", "RPBE bands of a bulk crystal, in VASP (8 atoms): 118 s on 32 vCPUs (AMD EPYC).", "PBEsol bands with spin–orbit coupling of a bulk crystal, in VASP (8 atoms): 582 s on 32 vCPUs (Intel Xeon).", "PBEsol relaxation of a wire, in VASP, which ended unfinished, 2 runs (8 atoms): 189 to 285 s each on 16 vCPUs (AMD EPYC, Intel Xeon).", "PBEsol relaxation of a wire, in VASP, 2 runs (8 atoms): 34 to 60 s each on 16 vCPUs (AMD EPYC, Intel Xeon).", "r²SCAN relaxation of a wire, in VASP, 2 runs (8 atoms): 81 to 218 s each on 16 vCPUs (AMD EPYC).", "r²SCAN single point of a wire, in VASP, 5 runs (8 atoms): 129 to 457 s each on 16 vCPUs (AMD EPYC, Intel Xeon).", "r²SCAN bands of a wire, in VASP (8 atoms): 731 s on 16 vCPUs (Intel Xeon).", "r²SCAN single point of a bulk crystal, in VASP (8 atoms): 354 s on 16 vCPUs (AMD EPYC).", "PBEsol bands of a wire, in VASP (8 atoms): 267 s on 16 vCPUs (AMD EPYC).", "PBEsol single point of a wire, in VASP (8 atoms): 91 s on 16 vCPUs (Intel Xeon).", "PBEsol single point of a bulk crystal, in VASP (8 atoms): 90 s on 16 vCPUs (Intel Xeon).", "RPBE bands of a wire, in VASP (8 atoms): 376 s on 16 vCPUs (Intel Xeon).", "RPBE single point of a wire, in VASP (8 atoms): 57 s on 16 vCPUs (Intel Xeon).", "RPBE single point of a bulk crystal, in VASP (8 atoms): 86 s on 16 vCPUs (Intel Xeon).", "PBEsol bands with spin–orbit coupling of a wire, in VASP (8 atoms): 579 s on 16 vCPUs (AMD EPYC)."]}